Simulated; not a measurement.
{"subject": "Diffusion of one Pd adatom at a close-packed step of Fe(110)", "series": ["Adatoms at a close-packed step of Fe(110), in which the adatom changes", "Pd adatoms at a close-packed step of metals' bcc (110) faces, in which the substrate's metal changes"], "substrate": "The cell has Fe₈₀ and one adatom, in 9.91 × 10.70 Å at 90°, and is 24.0 Å high. It was cut from the bcc crystal (a = 2.861 Å in RPBE), with close-packed rows along x, and its lowest 40 atoms are held. The slab is the vicinal (5 4 1) face, whose straight steps have no kinks and lie only four or five rows apart. In RPBE the slab's moments of over 0.3 μB are all parallel. The clean slab was relaxed in each semilocal method, also from one random shake, which found nothing lower by over 0.02 eV. No other reconstruction was tried, whatever the real face does.", "method": {"RPBE": "Plane-wave PAW in the DFT code, with a cutoff of 420 eV (the middle of a smooth one), 3 × 3 k-points centred on Γ, Gaussian smearing of 0.15 eV extrapolated to zero, and a dipole correction. Spin is collinear, with a free moment. Each site and saddle is converged to 0.03 eV/Å on DFT's own forces, and each saddle's DFT curvature along its path is negative or nearly zero, unless a doubt says otherwise. Forces had an SCF tolerance of 1e-6 eV an atom, which is looser than the default. Each energy had the default, and the program's search for lower electronic states. In a magnetic slab that search keeps the order of the slab's moments.", "r²SCAN+rVV10": "Converged in the same way at its own lattice constant (-0.2%), with a cutoff of 510 eV. Its points began at RPBE's, and it had no search of its own for other sites or paths.", "search": "The learned potential PET-OMat-S v1.0.0 and then PET-MAD-S v1.6.0, corrected to this case's 312 RPBE points, proposed the structures. From 20 unlike places it found 65 sites and traced 75 paths between sites, and 3 exchanges with one surface atom, of which DFT followed the lowest if it came within about 0.6 eV of the hops. Every energy here is DFT's, but which sites a saddle joins, and the stability of each point in other directions, rest on that corrected potential. An exchange that DFT didn't follow can still end far below the adatom's lowest site.", "left_out": "The energies have no zero-point or thermal part, and no spin–orbit coupling. The cell is neutral, and the surface has no defects but those named."}, "known_errors": ["Against 5 measured barriers along steps, r²SCAN+rVV10's median error is 35% (0.27 eV), and against 10 measured Ehrlich–Schwoebel barriers it is 0.15 eV (120% of their mean size), with 0.68 eV the worst. PBEsol's are 39% and 136%, and RPBE's 30% and 98%. Always guessing the median measured value would err by 18% and 0.05 eV (44%), so both miss our marks. It was noticed afterwards that one measured descent probably counts from a trap at the step's brink. Counted so, r²SCAN+rVV10's median error falls to 0.10 eV (85%), which still misses. Real steps have kinks, at which descent can be easier. On flat faces, mostly of metals, r²SCAN+rVV10's barriers have a median error of 26% against 87 measurements, which misses our mark of 20%.", "Against 26 measured adsorption energies of metal atoms, nearly all on metals, r²SCAN+rVV10's median error is 26% (0.53 eV; always guessing the measured median gives 15%), and it binds too strongly in 21. That misses our mark of 10%.", "A harder search from other starts, begun on another potential, was made for 7 random cases of this sort (1 slower one had not ended, and may do worse). It changed none of 27 barriers by over 0.03 eV, and 1 more had a value in only one of the searches. Rearranged structures are only met by chance, and it met one over 0.1 eV below the usual search's lowest in none of those cases.", "In 4 random cases at steps, one more layer with a finer k-mesh and more vacuum changed barriers by a mean of 0.02 eV (4% of their mean size) and at most 0.05 eV, and adsorption energies by a mean of 0.01 eV (1% or less of their mean size) and at most 0.01 eV. It changed one case's Ehrlich–Schwoebel barriers by more, from +0.09 to -0.06 eV by a hop, and from -0.07 to -0.16 by exchange. Wider terraces weren't tried. "], "meanings": "An adsorption energy is from the clean slab and the free atom, and is negative where the atom binds. The terrace's hop runs along the step, between the first and second rows behind the edge's own. A barrier for descending counts from the lowest site at the brink, or from the terrace's if the brink has none. An Ehrlich–Schwoebel barrier is the descent's saddle less that of the terrace's hop. In an exchange the adatom takes the place of an atom of the edge, and pushes it out to the step's foot. Exchange on the terrace and along the foot isn't covered, though on some (100) faces it is the terrace's easier move.", "doubts": ["Some of these results are doubtful; see the notes after them."], "not_found": ["RPBE has no barrier for hopping on the terrace, as its search ended at its limit of paths or time with no route for that.", "RPBE has no barrier for hopping along the step's foot, as its search was stopped before it had converged both the site and the saddle.", "RPBE has no barrier for descending by a hop, as its search was stopped before it had converged both the site and the saddle."], "clean_surface": {"work_function_eV": {"RPBE": 4.31, "r²SCAN+rVV10": 4.61}, "largest_Hirshfeld_moment_of_an_atom_muB": {"RPBE": 3.01, "r²SCAN+rVV10": 3.13}}, "free_atom": {"moment_muB": {"RPBE": 0.0, "r²SCAN+rVV10": 0.0}}, "notes_on_the_results": {"doubts": ["The search in RPBE stopped at its limit of paths or time, with rival routes untraced, so a barrier may be too high.", "In RPBE a path between sites leads down into a rearranged structure, on the corrected potential. It wasn't counted as a hop, so the atom may well sink or react before it hops, and no rates are given."]}, "run_times": ["r²SCAN+rVV10 relaxation of a bulk metal in the DFT code (1 atoms): 10 s on 8 vCPUs (AMD EPYC).", "r²SCAN+rVV10 relaxation of a clean slab (80 atoms): 50 s on one H100.", "RPBE relaxation of a bulk metal in the DFT code (1 atoms): 7 s on 8 vCPUs (AMD EPYC).", "RPBE relaxation of a clean slab, 2 runs (80 atoms): 13 to 34 s each on one H100.", "search for sites and paths on the learned potential PET-OMat-S v1.0.0 (81 atoms): 729 s on 8 vCPUs (Intel Xeon).", "RPBE single points that steer the search in the DFT code, 19 runs (81 atoms): 15 to 47 s each on one H100.", "search for sites and paths on the learned potential PET-OMat-S v1.0.0, corrected to the DFT points so far (81 atoms): 1,800 s on 8 vCPUs (Intel Xeon).", "search for sites and paths on the learned potential PET-OMat-S v1.0.0, corrected to the DFT points so far (81 atoms): 3,024 s on 16 vCPUs (AMD EPYC).", "RPBE points that settle a minimum, and its search for lower states, in the DFT code, 22 runs (81 atoms): 72 to 399 s each on one H100.", "RPBE points that settle a saddle, and its search for lower states, in the DFT code, 7 runs (81 atoms): 39 to 104 s each on one H100.", "search for sites and paths on the learned potential PET-MAD-S v1.6.0, corrected to the DFT points so far, 4 runs (81 atoms): 5,179 to 8,591 s each on 16 vCPUs (AMD EPYC, Intel Xeon).", "RPBE single point of a clean slab, with the search for lower states, in the DFT code (80 atoms): 22 s on one H100.", "RPBE states of a free atom in the DFT code (1 atoms): 18 s on 8 vCPUs (AMD EPYC).", "r²SCAN+rVV10 single point of a clean slab, with the search for lower states, in the DFT code (80 atoms): 30 s on one H100.", "r²SCAN+rVV10 states of a free atom in the DFT code (1 atoms): 108 s on 8 vCPUs (AMD EPYC).", "r²SCAN+rVV10 points that settle a minimum, and its search for lower states, in the DFT code (81 atoms): 106 s on one H100."]}